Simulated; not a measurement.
{"formula": "CsCoIO6", "space_group": "P312", "property": "Bader charges", "method": {"name": "r²SCAN, with Bader's analysis of the density", "program": "our DFT code", "known_error": "In our tests on over 100 crystals, our DFT code's and VASP's mean charges of an element differed by 0.01 e in the median, and by about 0.3 e at most, in perchlorates, where our DFT code's match a calculation with all the electrons."}, "notes": ["Sites are numbered by element in the order of the structure's list, and are given only where an element's atoms differ by 0.05 e or more.", "A range is over the atoms of one site, which the magnetic order or its distortion makes unlike.", "A Bader charge is not an oxidation state: in a salt it's usually smaller, and in an alloy it also counts how the atoms share the space.", "Our own script averages the atoms' charges, and gives any maximum of the density on a bond between two like atoms of a non-metal or metalloid to those atoms.", "The values leave out spin–orbit coupling.", "The remaining notes are on the crystal's structure and ground state.", "r²SCAN can choose the wrong magnetic order, or give one to a crystal that really has none."], "caution": "The crystal's structure or ground state is in some doubt; see the notes after the results.", "structure": {"cell": {"a": 4.987, "c": 6.87}, "sites": [["Cs", "1a", 0, 0, 0], ["Co", "1d", "1/3", "2/3", 0.5], ["I", "1f", "2/3", "1/3", 0.5], ["O", "6l", 0.0036, 0.3844, 0.655]], "relaxed_in": "r²SCAN", "starting_structure": "a calculated one from the Open Quantum Materials Database"}, "values": {"mean_charges_e": {"Cs": 0.93, "Co": 1.67, "I": 3.54, "O": -1.02}, "charges_of_unlike_sites_e": {"O": {"from": -1.05, "to": -0.98}}, "mean_basin_volumes_Å3": {"Cs": 36.9, "Co": 6.8, "I": 8.9, "O": 14.7}}, "ground_state": {"method": "r²SCAN", "program": "our DFT code", "energy_above_hull_meV_per_atom": 31, "magnetic_order": "antiferromagnetic"}, "notes_on_the_results": {"notes": ["The basins leave out 5% of the cell, where the density is under 0.001 electrons per bohr³.", "The remaining notes are on the crystal's structure and ground state.", "In its magnetic order, a distortion strains the crystal by up to 0.6% and shifts atoms by up to 0.06 Å, which is averaged out in the structure that is given.", "Without a U, the gap in r²SCAN of a compound with moments on an open d shell can be several times too narrow."]}, "run_times": {"this_property": ["Our DFT code, r²SCAN single point with Bader charges (36 atoms, 72 k-points, spin-polarised): 7.9 min on 16 vCPUs (Intel Xeon)."]}}